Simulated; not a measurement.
{"formula": "NaCuPdF6", "space_group": "P4_2nm", "property": "Bader charges", "method": {"name": "r²SCAN+U (U = 3 eV on Cu), with Bader's analysis of the density", "program": "our DFT code", "known_error": "In our tests on over 100 crystals, our DFT code's and VASP's mean charges of an element differed by 0.01 e in the median, and by about 0.3 e at most, in perchlorates, where our DFT code's match a calculation with all the electrons."}, "notes": ["Sites are numbered by element in the order of the structure's list, and are given only where an element's atoms differ by 0.05 e or more.", "A Bader charge is not an oxidation state: in a salt it's usually smaller, and in an alloy it also counts how the atoms share the space.", "Our own script averages the atoms' charges, and gives any maximum of the density on a bond between two like atoms of a non-metal or metalloid to those atoms.", "The remaining notes are on the crystal's structure and ground state.", "r²SCAN+U can choose the wrong magnetic order, or give one to a crystal that really has none.", "Where Cu is beyond divalent, the gap and the moments can be false: r²SCAN with a U gave both to LaCuO₃, whose films are paramagnetic metals (Wang et al., arXiv:2504.07369, 2025)."], "caution": "The crystal's structure or ground state is in some doubt; see the notes after the results.", "structure": {"cell": {"a": 4.759, "c": 9.866}, "sites": [["Na", "2a", 0, 0, 0], ["Cu", "2a", 0, 0, 0.3359], ["Pd", "2a", 0, 0, 0.6714], ["F", "4c", 0.1846, 0.1846, 0.5043], ["F", "4c", 0.2127, 0.2127, 0.1764], ["F", "4c", 0.2177, 0.2177, 0.8262]], "relaxed_in": "r²SCAN+U (U = 3 eV on Cu)", "starting_structure": "a calculated one from the Alexandria database"}, "values": {"mean_charges_e": {"Na": 0.9, "Cu": 1.48, "Pd": 1.63, "F": -0.67}, "charges_of_unlike_sites_e": {"F1": -0.68, "F2": -0.64, "F3": -0.69}, "mean_basin_volumes_Å3": {"Na": 7.5, "Cu": 9.1, "Pd": 12.4, "F": 13.8}}, "ground_state": {"method": "r²SCAN+U", "program": "our DFT code", "energy_above_hull_meV_per_atom": 50, "magnetic_order": "antiferromagnetic"}, "notes_on_the_results": {"notes": ["The remaining notes are on the crystal's structure and ground state.", "The crystal has moments on Pd, which has no U, and in our tests on such compounds the gap in r²SCAN+U was typically a third of HSE06's."]}, "run_times": {"this_property": ["Our DFT code, r²SCAN+U single point with Bader charges (18 atoms, 192 k-points, spin-polarised): 69 s on 16 vCPUs (Intel Xeon)."]}}